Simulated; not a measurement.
{"formula": "Y3Rh3InSn2", "space_group": "Amm2", "property": "optical response and colour of a metal", "method": {"name": "r²SCAN", "program": "dft", "known_error": "In our tests on 21 metals, its reflectance near 633 nm missed the measured one by 4 percentage points in the median, but by 19 to 28 in copper, TiN and AuAl₂, and in an earlier test by 38 in VN."}, "notes": ["The spectrum is that of independent particles, without local fields or spin–orbit coupling. The free electrons' damping isn't calculated, but taken as 0.1 eV. The transitions between bands are smeared by 0.1 eV, and their lifetimes, which would smooth peaks and dips, are left out.", "A reflectance is a flat surface's at normal incidence, and the colour is that of its mirror reflection in daylight. They and ε are means over polarisations. The film is free-standing and has that mean ε, and the sunlight is AM1.5G. The sphere is far smaller than the wavelength, and a value for a range is a mean over photon energy. The dip is the lowest clear local minimum from 390 to 750 nm, and its place is only rough.", "The lowest plasmon is taken as the first energy at which ε₁ rises through zero with an ε₂ under 2, or under 5 if that zero is sharp. The strongest peak of energy loss can lie far higher. Over 8 eV ε₁ often grazes zero, so the plasmon can be many eV wide, and another zero could have counted. Its energy hasn't been tested against measurement."], "structure": {"cell": {"a": 3.834, "b": 13.045, "c": 7.565}, "sites": [["Y", "2a", 0, 0, 0], ["Y", "4d", 0, 0.204, 0.3932], ["Rh", "2a", 0, 0, 0.5988], ["Rh", "4e", 0.5, 0.1689, 0.0913], ["In", "2b", 0.5, 0, 0.333], ["Sn", "4e", 0.5, 0.1294, 0.7241]], "relaxed_in": "r²SCAN", "starting_structure": "a calculated one from the Open Quantum Materials Database"}, "values": {"unscreened_plasma_energy_of_free_electrons_eV": 3.28, "least_unscreened_plasma_energy_over_polarisations_eV": 2.81, "polarisation_of_plasmon_and_onset": "along a", "lowest_plasmon_eV": 14.15, "interband_onset_eV": null, "reflectance_percent": {"450 nm": 50, "550 nm": 48, "633 nm": 45, "650 nm": 44}, "permittivity_at_633_nm": {"ε1": 5.6, "ε2": 15}, "dip_in_reflectance": {"wavelength_nm": 670, "reflectance_percent": 43}, "interband_ε2": {"0.5 eV": 44, "0.75 eV": 33, "1 eV": 31, "1.25 eV": 21, "1.5 eV": 20, "2 eV": 16, "3 eV": 13, "5 eV": 8.4}, "colour_CIELAB": {"L*": 74, "a*": -1, "b*": -2, "C*": 2}, "sunlight_absorbed_by_an_opaque_piece_percent": 47, "daylight_through_a_10_nm_film_percent": 26, "width_of_hyperbolic_range_eV": 0.0, "absorption_of_a_small_sphere_in_water_um2_per_um3": {"400 to 700 nm": 15, "700 to 1350 nm": 6.9}, "mean_interband_ε2_from_800_to_2500_nm": 28}, "ground_state": {"method": "r²SCAN", "program": "dft", "energy_above_hull_meV_per_atom": 6, "magnetic_order": "none"}, "notes_on_the_results": {"notes": ["The free electrons' plasma energy is 3.28 eV (4.0 along a, 2.8 along b and 2.9 along c). The plasmon is given for light polarised along a, where the crystal conducts best. That polarisation's ε₁ first rises through zero at 1.51 eV, but with an ε₂ of 19 that is too damped to count as a plasmon. The lowest zero that is sharp, or has little loss, is the plasmon at 14.15 eV.", "Up to 8 eV, the mean ε₂ of the transitions between bands has a local peak of 18 at 2.6 eV. For light polarised along a, the ε₂ of the transitions between bands is already over 1 at 0.3 eV, the lowest energy that is looked at, so no onset is given. A clear window, in which it stays under 1 just above the plasmon, is looked for only where the plasmon lies under 5 eV.", "At 633 nm, depending on the polarisation, it reflects 50% along a, 43% along b and 42% along c, a contrast of 9 points by the unrounded values.", "Between 0.5 and 5 eV, a small sphere of it in water absorbs with its most prominent peak at 1.72 eV, where its cross-section for each volume is 12 μm² per μm³ and ε is 0.21 + 11i for the polarisation that absorbs most. By 5 eV that cross-section has risen further, to 63. The sphere's plasmon needs ε₁ near −3.5 and a small ε₂.", "From 2.61 eV to 4.09 eV, ε₁ is negative for one polarisation and positive for another, and that is the widest of several such stretches. But to count as hyperbolic it has to be larger in size than ε₂ in both, and no such range is 0.05 eV wide. Within that stretch it comes nearest at 2.92 eV, where ε is −1.2 + 14i along a, −0.23 + 13i along b and 1.5 + 13i along c."]}, "run_times": {"this_property": ["r²SCAN single point with independent-particle optics (9 atoms, 360 k-points, 90-point k-mesh for the optics, 150 bands, k·p interpolation between the k-points): 1.9 min on 4 vCPUs (AMD EPYC)."]}}